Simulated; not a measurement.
{"formula": "C14H15NO", "space_group": "P-1", "property": "effective masses", "method": {"name": "r²SCAN+rVV10 without spin–orbit coupling or phonons, as the bare bands' conductivity masses, averaged over each edge's carriers at 300 K", "program": "The DFT code and BoltzTraP2 26.3.1"}, "notes": ["A carrier's mass is the harmonic mean over directions.", "The distance to the next band is the least at one k-point, among the states within 0.1 eV of the edge.", "Values are capped at 50 mₑ. A heavier mass is only rough, and the interpolation's noise can make it far too light.", "Coordinates of k are in the reciprocal axes of the conventional cell.", "The remaining notes are on the crystal's structure and ground state.", "In a crystal of molecules, the gap in r²SCAN+rVV10 was typically 35 to 45% narrower than by G₀W₀ in our tests."], "caution": "Some of these results are doubtful; see the notes after them.", "values": {"electron_mass_mₑ": 3.7, "electron_masses_by_direction_mₑ": {"at 2° from a": 1.9, "at 10° from [011]": 4.0, "at 6° from [01−1]": 37}, "electron_density_of_states_mass_mₑ": 5.7, "effective_density_of_conduction_states_at_300_K_per_cm3": 3.4e+20, "conduction_bottom_at": "Γ", "distance_to_the_next_conduction_band_eV": 0.03, "hole_mass_mₑ": 6.2, "hole_masses_by_direction_mₑ": {"at 2° from c": 2.4, "at 5° from b": 17, "normal to the bc plane": "over 50"}, "hole_density_of_states_mass_mₑ": 8.4, "effective_density_of_valence_states_at_300_K_per_cm3": 6.1e+20, "valence_top_at": "zone-boundary point k = (0, 0.5, 0)", "distance_to_the_next_valence_band_eV": 0.16}, "structure": {"cell": {"a": 6.36, "b": 8.991, "c": 9.606, "alpha": 96.25, "beta": 92.09, "gamma": 102.97}, "sites": [["C", "2i", 0.0004, 0.2192, 0.2499], ["C", "2i", 0.0023, 0.6341, 0.6878], ["C", "2i", 0.1901, 0.474, 0.3512], ["C", "2i", 0.1966, 0.1793, 0.2242], ["C", "2i", 0.1989, 0.0216, 0.1535], ["C", "2i", 0.2207, 0.4193, 0.9412], ["C", "2i", 0.2399, 0.1892, 0.6123], ["C", "2i", 0.2745, 0.3088, 0.8311], ["C", "2i", 0.3859, 0.4343, 0.3277], ["C", "2i", 0.3885, 0.2885, 0.2636], ["C", "2i", 0.3968, 0.1419, 0.6822], ["C", "2i", 0.4176, 0.2175, 0.8219], ["C", "2i", 0.4104, 0.8308, 0.097], ["C", "2i", 0.4449, 0.9582, 0.3313], ["H", "2i", 0.0509, 0.3872, 0.9646], ["H", "2i", 0.0562, 0.938, 0.182], ["H", "2i", 0.1505, 0.8657, 0.7784], ["H", "2i", 0.1544, 0.6028, 0.668], ["H", "2i", 0.1813, 0.0216, 0.0393], ["H", "2i", 0.1865, 0.5879, 0.3999], ["H", "2i", 0.1659, 0.1672, 0.5071], ["H", "2i", 0.2498, 0.5347, 0.9084], ["H", "2i", 0.256, 0.744, 0.0941], ["H", "2i", 0.3184, 0.4239, 0.0377], ["H", "2i", 0.2975, 0.9007, 0.3796], ["H", "2i", 0.4439, 0.8528, -0.0106], ["H", "2i", 0.4596, 0.7431, 0.7562], ["H", "2i", 0.4935, 0.9294, 0.6081], ["H", "2i", 0.4638, 0.483, 0.6398], ["O", "2i", 0.1631, 0.2917, 0.7023], ["N", "2i", 0.3983, 0.9751, 0.1828]], "relaxed_in": "r²SCAN+rVV10", "starting_structure": "a measured one from the Crystallography Open Database"}, "ground_state": {"method": "r²SCAN+rVV10", "program": "dft", "energy_above_hull_meV_per_atom": 199, "magnetic_order": "none"}, "notes_on_the_results": {"notes": ["Holes, whose edge lies at the zone-boundary point k = (0, 0.5, 0): 2.35 mₑ at 2° from c, 16.6 at 5° from b and 580 normal to the bc plane, with a harmonic mean of 6.16. Their density-of-states mass, with all bands and valleys, is 8.43 mₑ. At the edge's own wavevector, the next band lies 0.23 eV lower. Among the states within 0.1 eV of the edge, that vertical distance falls to about 0.16 eV.", "HSE06 puts the valence top at zone-boundary point k = (0.5, −0.5, 0), so the holes' masses may differ from these."], "on_the_method": {"known_error": "We have no test on crystals of molecules or on bands as narrow as its electrons' and holes', whose masses depend strongly on the functional, and whose real carriers often hop as small polarons."}}, "run_times": {"this_property": ["r²SCAN+rVV10 single point with band energies, 6 runs (62 atoms, 24 k-points): from 13 s (bands at 1 k-point) to 91 s (bands at 320 k-points) on 16 vCPUs, summing to 4.1 min.", "BoltzTraP2, band interpolation and Boltzmann transport (62 atoms, 8 bands, 590 irreducible k-points): 8 s on 4 vCPUs (AMD EPYC).", "Together these used 66 vCPU-minutes."]}}